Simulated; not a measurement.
{"formula": "HfPt3", "space_group": "Pm-3m", "property": "orbital make-up of the electronic states", "method": {"name": "r²SCAN, with Löwdin's projections of the states", "program": "our DFT code", "known_error": "In our tests on 61 crystals, our DFT code and VASP agreed within 0.05 eV on a centre and 1 point on a share nine times in ten, but another choice of orbitals often changes a share by 10 to 60% of itself, and typically moves a centre by 0.1 eV, or by 0.3 for an early metal's d and 0.7 for a metal's p."}, "notes": ["Our DFT code projects the states on free atoms' orbitals, made orthogonal by Löwdin's method, and our own script averages over energy, so counts and shares are approximate.", "A shell's centre is the mean energy of the middle 80% of its filled states, over all its element's atoms, and its marks are the means around their 10% and 90% points. Its count includes its share of the bonds, so a formally empty shell has one too.", "Energies are from the Fermi level, and states are counted down to −12 eV, or −17 for Hf 5d. A shell may have gaps between its marks, so its centre is a mean and needn't be a level. Weight in a distant band can pull a mark far out, and the centre too.", "Densities of states are of both spins, and are converged to about 5%, except beside narrow peaks and in dips. Those at the Fermi level are averaged over about 0.1 eV, so beside a steep edge they take in its tail.", "These states are calculated without spin–orbit coupling, which would split Hf 5d and Pt 5d."], "caution": "Some of these results are doubtful; see the notes after them.", "structure": {"cell": {"a": 4.007}, "sites": [["Hf", "1a", 0, 0, 0], ["Pt", "3c", 0, 0.5, 0.5]], "relaxed_in": "r²SCAN", "starting_structure": "a calculated one from the Open Quantum Materials Database"}, "values": {"filled_shells": {"Hf 5d": {"electrons_per_atom": 2.9, "centre_eV": -4.75, "lower_mark_eV": -7.3, "upper_mark_eV": -2.1}, "Pt 5d": {"electrons_per_atom": 8.9, "centre_eV": -4.46, "lower_mark_eV": -6.8, "upper_mark_eV": -2.1}}, "states_at_the_fermi_level_per_eV_per_atom": 0.048, "mean_states_per_eV_per_atom_in_ranges_from_the_fermi_level": {"−1.5 to 0 eV": 0.29, "−0.3 to 0 eV": 0.038, "0 to 0.3 eV": 0.074, "0 to 1.5 eV": 0.99}, "shares_at_the_fermi_level_percent": {"Pt 5d": 29, "Hf 5d": 12, "the rest": 59}, "states_at_the_fermi_level_per_eV_per_atom_of_its_element": {"Hf 5d": 0.024, "Pt 5d": 0.019}}, "ground_state": {"method": "r²SCAN", "program": "our DFT code", "energy_above_hull_meV_per_atom": 0, "magnetic_order": "none"}, "notes_on_the_results": {"notes": ["Within 1.5 eV of the Fermi level the density of states, per eV and atom and averaged over about 0.1 eV, is highest (1.90) at +1.35 eV. Within 1.5 eV of the Fermi level it is lowest (0.028) at −0.45 eV.", "The rest of the states lies in shells that aren't named, such as most elements' outer s, or in no orbital, as between the atoms. At the Fermi level it is so large that the named shells are a poor description. Most metals' empty p shells aren't projected on, so their neighbours' counts and shares take in part of that weight."]}, "run_times": {"this_property": ["Our DFT code, r²SCAN single point with density of states (4 atoms, 9×9×9 k-mesh, 16×16×16 k-mesh for the density of states): 10 s on 4 vCPUs (AMD EPYC)."]}}